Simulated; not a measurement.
{"formula": "TlCdCrF6", "space_group": "Imma", "property": "magnetic ground state among collinear orders", "method": {"name": "r²SCAN+U (U = 1 eV on Cr)", "program": "dft", "known_error": "On oxides and halides with a U in our tests, it told rightly whether a magnet has a net moment or is an antiferromagnet in 158 of 184, missed measured ordered moments by 0.3 μB on average, and gave an order to 10 of 11 that really have none. Its competing phases and elements may have used any of our builds. Put on one zero, their energies agreed within 0.13 meV per atom in nine of ten, but about one magnetic run in fifty ended in another state."}, "notes": ["The moments are spins alone, and a site's is that within a sphere whose radius is about 0.4 of its atom's shortest bond.", "The values with spin–orbit coupling rest on a further run, with no atom moved and the spins started along c. All the others leave it out.", "In our tests on five chlorides and bromides, the gap in r²SCAN with a U was up to 1.5 eV too narrow. We have tested no fluoride, whose gap may be several eV too narrow."], "caution": "Some of these results are doubtful; see the notes after them.", "structure": {"cell": {"a": 7.352, "b": 7.453, "c": 10.123}, "sites": [["Tl", "4e", 0, 0.25, 0.5993], ["Cd", "4a", 0, 0, 0], ["Cr", "4c", 0.25, 0.25, 0.25], ["F", "4e", 0, 0.25, 0.2033], ["F", "4e", 0, 0.25, 0.8942], ["F", "16j", 0.2299, 0.0704, 0.3821]], "relaxed_in": "r²SCAN+U (U = 1 eV on Cr)", "starting_structure": "a calculated one from the Alexandria database"}, "values": {"magnetic_order": "antiferromagnetic", "kind_of_order_is_decided_in_this_method": true, "net_moment_μB_per_formula_unit": 0.0, "site_moments_μB": {"Cr": [2.39, -2.39]}, "with_spin_orbit": {"sizes_of_spin_moments_μB": {"Cr": 2.39}}, "without_it_on_the_same_k_points": {"sizes_of_spin_moments_μB": {"Cr": 2.39}}, "list_of_orders": [{"order": "the ground state's order (spins opposed in all of the Cr–Cr pairs at 3.67 Å, all at 6.28 Å and none at 7.45 Å)", "energy_meV_per_magnetic_atom": -0.6}, {"order": "spins opposed in all of the Cr–Cr pairs at 3.67 Å, half at 6.28 Å and all at 7.45 Å", "energy_meV_per_magnetic_atom": -0.6}, {"order": "spins opposed in all of the Cr–Cr pairs at 3.67 Å, none at 6.28 Å and none at 7.45 Å", "energy_meV_per_magnetic_atom": -0.5}, {"order": "spins opposed in half of the Cr–Cr pairs at 3.67 Å, half at 6.28 Å and none at 7.45 Å", "energy_meV_per_magnetic_atom": -0.2}, {"order": "parallel spins", "energy_meV_per_magnetic_atom": 0}]}, "ground_state": {"method": "r²SCAN+U", "program": "dft", "energy_above_hull_meV_per_atom": 29}, "notes_on_the_results": {"notes": ["By their coarse meshes of k-points, the list's energies can be several meV off.", "Spins are opposed in all of the Cr–Cr pairs at 3.68 Å. The spins form alternating (101) layers, 3.0 Å apart. The pairs that F bridges at over 140° are Cr–F–Cr at 3.68 Å (151°), all opposed.", "This is the lowest state found from nine collinear starts. The list's distances and energies, per Cr, are from rougher runs with fewer k-points, on the structure relaxed from parallel spins. With the two compared states relaxed and with the full k-points, this state lies 1.2 meV per Cr below parallel spins. The list leaves out further states, from −0.2 up."]}}